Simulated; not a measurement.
{"formula": "Ba2ZnO3", "space_group": "C2/c", "property": "pair of antisites", "of": {"defect": "Ba and Zn on each other's sites", "ends_as": "another defect, in which an exchanged atom lies far from the site that it was given", "charge": 0}, "method": {"name": "r²SCAN supercell, relaxed in a fixed cell", "program": "dft", "known_error": "It wasn't checked against measurement; in seven tests a larger cell changed it by up to 0.34 eV, and may change it by more where the two atoms aren't neighbours or leave their sites."}, "notes": ["Two nearby atoms of unlike elements, from among Ba and Zn, were exchanged in a supercell of 72 atoms that repeats every 10.5 Å, and all atoms were relaxed in the fixed cell.", "Only the neutral defect was calculated, though in a crystal with a gap a charged one may cost less.", "An element's sites are numbered in the order in which the structure lists them.", "The remaining notes are on the crystal's structure and ground state.", "The gap in r²SCAN is typically 20 to 30% too narrow, by our tests."], "caution": "Some of these results are doubtful; see the notes after them.", "values": {"energy_to_exchange_two_nearby_atoms_eV": 3.14}, "structure": {"cell": {"a": 5.85, "b": 11.374, "c": 12.583, "beta": 93.3}, "sites": [["Ba", "8f", 0.2336, 0.2051, 0.3474], ["Ba", "8f", 0.2409, 0.1037, 0.925], ["Zn", "8f", 0.2294, 0.4983, 0.8362], ["O", "4e", 0, 0.0031, 0.25], ["O", "4e", 0, 0.4063, 0.25], ["O", "8f", 0.1817, 0.3297, 0.8669], ["O", "8f", 0.2271, 0.0985, 0.5352]], "relaxed_in": "r²SCAN", "starting_structure": "a measured one from the Crystallography Open Database"}, "ground_state": {"method": "r²SCAN", "program": "dft", "energy_above_hull_meV_per_atom": 0, "magnetic_order": "none"}, "notes_on_the_results": {"notes": ["The cheapest pair is Ba1–Zn (3.28 Å), whose exchange takes 3.14 eV.", "The exchanged Zn ends 1.2 Å from the site that it was given, so the energy is that of what the swap turns into, and not of a plain pair of antisites. The distances that shorten by 0.4 Å or more, to under 3.6 Å, are 1 Ba–Zn from 3.97 to 3.15 Å, 1 Ba–Zn from 3.76 to 3.21 Å, 1 Ba–O from 3.95 to 2.76 Å, 1 Ba–Zn from 4.24 to 3.38 Å, 3 O–Zn from 2.66 to 1.91 Å, 1 Ba–O from 3.91 to 2.90 Å and 6 more, which may include new bonds. Besides, 1 Zn, 1 Ba and 2 O move by 0.6 to 1.2 Å.", "The crystal's gap in r²SCAN is 3.44 eV, and the swap leaves no level deep in it, and no free electrons or holes. Its empty levels lie down to about 0.3 eV under the conduction band.", "A learned potential (PET-OMat) gave DFT its first guesses, and found no other low minimum by pushing the atoms around this pair, leaving aside any in which it goes back. Also relaxed: Ba2–Zn (3.22 Å) from its first guess, 0.31 eV higher; Ba2–Zn (3.35 Å) from a pushed guess, 0.32 eV higher; Ba1–Zn (3.38 Å), 0.39 eV higher; Ba2–Zn (3.35 Å) from its first guess, 0.45 eV higher; Ba2–Zn (3.22 Å) from a pushed guess, 0.45 eV higher; Ba1–Zn (3.72 Å), 0.62 eV higher; Ba1–Zn (3.75 Å), 0.63 eV higher. A further pair was relaxed only with that potential, which puts Ba2–Zn (3.51 Å) higher, though it can misrank them."]}, "run_times": {"this_property": ["The learned potential PET-OMat, relaxations of a supercell with an antisite pair (72 atoms, 7 defect positions): 53 s on 16 vCPUs (AMD EPYC).", "r²SCAN relaxation in a fixed cell, 9 runs (72 atoms, 9 k-points): from 3.6 min (5 steps) to 8.0 min (6 steps) on 16 vCPUs, summing to 57 min.", "r²SCAN single point, 18 runs: from 13 s (24 atoms, 54 k-points) to 5.3 min (72 atoms, 9 k-points, spin-polarised) on 16 vCPUs, summing to 57 min.", "r²SCAN single point (24 atoms, 27 k-points): 51 s on 4 vCPUs (Intel Xeon).", "Together these used 31 vCPU-hours.", "Its runs, timed or not, include those on the perfect crystal."]}}